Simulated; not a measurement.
{"formula": "BaAg(SeO3)2", "space_group": "C2/c", "property": "band gap and magnetic moments under pressure", "method": {"name": "r²SCAN, from cells of slightly less and more volume with the shape and atoms relaxed, at 0 K", "program": "dft", "known_error": "In our tests of r²SCAN on nine mostly stiff crystals without moments, the gap's dE/d ln V was on average 1.0 eV from the measured one and its dE/dP 7 meV per GPa, though a soft crystal's error per GPa can be many times that, and those tests say nothing of a magnet's slopes."}, "notes": ["The remaining notes are on the crystal's structure and ground state.", "r²SCAN can choose the wrong magnetic order, or give one to a crystal that really has none."], "caution": "Some of these results are doubtful; see the notes after them.", "structure": {"cell": {"a": 8.033, "b": 5.424, "c": 16.262, "beta": 90.53}, "sites": [["Ag", "4a", 0, 0, 0], ["Ba", "4e", 0, 0.03, 0.25], ["Se", "8f", 0.1253, 0.4959, 0.0993], ["O", "8f", 0.0113, 0.2366, 0.6041], ["O", "8f", 0.034, 0.2834, 0.4097], ["O", "8f", 0.1773, 0.4618, 0.1986]], "relaxed_in": "r²SCAN", "starting_structure": "a calculated one from the Open Quantum Materials Database"}, "values": {"gap_slope_with_pressure_meV_per_GPa": -15.5, "gap_slope_with_log_volume_eV": 0.43, "least_direct_gap_slope_with_log_volume_eV": 0.27, "log_moment_slope_with_log_volume": 0.34, "hydrostatic_bulk_modulus_GPa": 27.9}, "ground_state": {"method": "r²SCAN", "program": "dft", "energy_above_hull_meV_per_atom": 61, "band_gap_eV": 0.88, "magnetic_order": "antiferromagnetic"}, "notes_on_the_results": {"notes": ["With 2% less and more volume (steps of 0.02 in ln V), and the shape and atoms relaxed, in the same magnetic order, the pressure changes by +0.57 and −0.55 GPa, which is a bulk modulus of 27.9 GPa. Each 1% of volume changes a by 0.88%, b by 0.00% and c by 0.13%, and the angles too.", "The r²SCAN gap changes by −10 meV when squeezed and by +7 meV when stretched, so dE/d ln V is 0.43 eV and dE/dP is −15.5 meV per GPa.", "The least direct gap changes by −7 meV when squeezed and by +4 meV when stretched, so its dE/d ln V is 0.27 eV and its dE/dP is −9.7 meV per GPa.", "The integral of the spin density's size, which is 0.11 μB per atom, changes by −0.75% when squeezed and by +0.60% when stretched, so d ln m/d ln V is 0.34.", "A slope of under 1 eV in the volume is within the method's error, so even its sign is unsure.", "The remaining notes are on the crystal's structure and ground state.", "Without a U, the gap in r²SCAN of a compound with moments on an open d shell can be several times too narrow."]}, "run_times": {"this_property": ["r²SCAN relaxation in a fixed cell, 11 runs (40 atoms, 56 k-points, spin-polarised): from 88 s (3 steps) to 2.8 min (5 steps) on 16 vCPUs (AMD EPYC), summing to 22 min.", "r²SCAN single point with band energies, 3 runs (40 atoms, 56 k-points, bands at 53 k-points, spin-polarised): 69 to 93 s each on 16 vCPUs (AMD EPYC), summing to 4.1 min.", "Together these used 7.0 vCPU-hours."]}}